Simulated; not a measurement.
{"formula": "La3Pt4P2", "space_group": "C2/m", "property": "relaxed structure and formation energy", "method": {"name": "r²SCAN", "program": "our DFT code", "known_error": "On compounds other than oxides and halides in our tests, it missed measured formation enthalpies by 0.06 eV per atom and volumes by 1.6% on average. Its competing phases and elements may have used any of our builds. Put on one zero, their energies agreed within 0.13 meV per atom in nine of ten, but about one magnetic run in fifty ended in another state."}, "notes": ["A learned potential took the relaxation's first steps, and DFT finished it. No distortion of lower symmetry was looked for, except any that an order of spins or orbitals brings, so the crystal may be unstable against one.", "The values with spin–orbit coupling rest on a further run, with no atom moved. All the others leave it out. In our tests on six compounds, our DFT code and VASP differed by 0.01 eV per atom on average in the coupling's effect on the formation energy.", "The hull is built from a list of measured and predicted phases of these elements, in the same method. Most of those were relaxed by a learned potential and then loosely by DFT, which in a few left the potential's cell as it was.", "In our tests the cohesive energies of 22 transition metals missed by 0.4 eV per atom on average, and a compound carries its elements' errors in proportion.", "The states at the Fermi level are averaged over about 0.1 eV.", "A label such as La1 counts that element's sites, in the structure's order.", "The formation energy is relative to double hcp La, fcc Pt and black P (measured enthalpies usually start from red P or else from white P, which lies higher).", "Our list of phases has no other structure of this formula, so none was compared."], "structure": {"cell": {"a": 11.121, "b": 4.233, "c": 8.598, "beta": 104.56}, "sites": [["La", "2a", 0, 0, 0], ["La", "4i", 0.3356, 0, 0.3358], ["Pt", "4i", 0.0577, 0, 0.3782], ["Pt", "4i", 0.2856, 0, 0.9258], ["P", "4i", 0.3911, 0, 0.7164]], "relaxed_in": "r²SCAN", "before_relaxation": {"source": "a calculated one from the Alexandria database", "space_group": "C2/m", "cell": {"a": 11.114, "b": 4.265, "c": 8.604, "beta": 104.82}, "sites": [["La", "2a", 0, 0, 0], ["La", "4i", 0.3355, 0, 0.3362], ["Pt", "4i", 0.0577, 0, 0.3773], ["Pt", "4i", 0.2857, 0, 0.9251], ["P", "4i", 0.391, 0, 0.715]]}}, "values": {"formation_energy_eV_per_atom": -1.417, "energy_above_hull_meV_per_atom": 8, "cohesive_energy_eV_per_atom": 6.0, "band_gap_eV": 0.0, "states_at_fermi_level_per_eV_per_atom": 0.36, "unenhanced_sommerfeld_coefficient_mJ_per_K2_per_mol_of_atoms": 0.84, "density_g_per_cm3": 10.67, "volume_Å3_per_atom": 21.76, "magnetic_order": "none", "formation_energy_with_spin_orbit_eV_per_atom": -1.391, "band_gap_with_spin_orbit_eV": 0.0, "states_at_fermi_level_with_spin_orbit_per_eV_per_atom": 0.37, "dimensions_of_bonding": 3, "is_polar": false, "nearest_neighbours_Å": {"Pt–P": 2.38, "La–Pt": 3.13}, "neighbours": {"La1": "8 Pt (4 at 3.13, 2 at 3.15 and 2 at 3.39 Å) and 4 P at 3.23 Å", "La2": "8 Pt at 3.14 to 3.43 Å, 4 P (1 at 3.17, 1 at 3.18 and 2 at 3.24 Å) and 2 La at 4.02 and 4.11 Å", "Pt1": "2 P at 2.39 Å (125° apart), 1 Pt at 2.72 Å and 6 La (1 at 3.15, 3 at 3.20 and 2 at 3.23 Å)", "Pt2": "1 P at 2.38 Å, 2 Pt at 2.69 Å and 6 La at 3.13 to 3.43 Å", "P": "3 Pt (1 at 2.38 and 2 at 2.39 Å) and 6 La at 3.17 to 3.24 Å"}, "lowest_mixture_of_other_formulas": [{"formula": "LaPtP", "space_group": "P6_3/mmc", "share_of_atoms": 0.667, "formation_energy_eV_per_atom": -1.553, "structure_is_from": "the Materials Project"}, {"formula": "La7Pt16", "space_group": "I-42m", "share_of_atoms": 0.256, "formation_energy_eV_per_atom": -1.148, "structure_is_by_analogy": true}, {"formula": "La3Pt4", "space_group": "R-3", "share_of_atoms": 0.078, "formation_energy_eV_per_atom": -1.23, "structure_is_from": "the Materials Project"}], "energy_above_that_mixture_meV_per_atom": 8}, "notes_on_the_results": {"notes": ["Through its 4 P, each La shares edges with 4 La, and corners with 12 La (La–P–La 82 to 136°). That count leaves out Pt.", "The relaxed crystal is itself among the listed phases, one from Alexandria.", "No lower state came from starting with parallel spins."]}, "run_times": {"relaxation_and_ground_state": ["The learned potential PET-MAD, first guess at the structure, which DFT may not use (9 atoms): 9 s on 4 vCPUs (AMD EPYC).", "Our DFT code, r²SCAN single point, 2 runs (9 atoms): 18 s (200 k-points, light settings) and 22 s (60 k-points, spin-polarised) on 4 vCPUs (Intel Xeon).", "Our DFT code, r²SCAN single point, 3 runs (9 atoms): from 11 s to 16 s (both of those: 200 k-points, spin-polarised, light settings) on 16 vCPUs (Intel Xeon), summing to 40 s.", "Our DFT code, r²SCAN relaxation (9 atoms, 200 k-points, 5 steps): 24 s on 16 vCPUs (Intel Xeon).", "Our DFT code, r²SCAN single point with band energies (9 atoms, 240 k-points, bands at 353 k-points): 24 s on 16 vCPUs (Intel Xeon).", "Our DFT code, r²SCAN single point with density of states (9 atoms, 98 k-points, 784-point k-mesh for the density of states): 14 s on 16 vCPUs (Intel Xeon).", "Our DFT code, r²SCAN+SOC single point with density of states (9 atoms, 98 k-points, 784-point k-mesh for the density of states): 40 s on 16 vCPUs (Intel Xeon).", "Together these used 41 vCPU-minutes."]}}